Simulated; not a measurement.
{"formula": "HfGaSn", "space_group": "Cmcm", "property": "relaxed structure and formation energy", "method": {"name": "r²SCAN", "program": "dft", "known_error": "On alloys and other crystals with few anions or none in our tests, it missed measured formation enthalpies by 0.05 eV per atom and volumes by 1.5% on average. Its competing phases and elements may have used any of our builds. Put on one zero, their energies agreed within 0.13 meV per atom in nine of ten, but about one magnetic run in fifty ended in another state."}, "notes": ["A learned potential took the relaxation's first steps, and DFT finished it. No distortion of lower symmetry was looked for, except any that an order of spins or orbitals brings, so the crystal may be unstable against one.", "The values with spin–orbit coupling rest on a further run, with no atom moved. All the others leave it out.", "The hull is built from a list of measured and predicted phases of these elements, in the same method. Most of those were relaxed by a learned potential and then loosely by DFT, which in a few left the potential's cell as it was.", "In our tests the cohesive energies of 22 transition metals missed by 0.4 eV per atom on average, and a compound carries its elements' errors in proportion.", "The states at the Fermi level are averaged over about 0.1 eV.", "The formation energy is relative to hcp Hf, α-Ga and grey Sn.", "Our list of phases has no other structure of this formula, so none was compared.", "r²SCAN puts grey tin, the reference for Sn, about 0.1 eV per atom too far below white tin, the metal (against the real difference in Mehl et al., arXiv:2010.07168). So a metal's formation energy can be about 0.1 eV too high for each Sn atom, as our fit to measured intermetallics also finds, with a wide scatter. That changes its energy above the hull only where elemental Sn is a competing phase."], "structure": {"cell": {"a": 4.105, "b": 14.692, "c": 4}, "sites": [["Hf", "4c", 0, 0.0913, 0.25], ["Ga", "4c", 0, 0.4451, 0.25], ["Sn", "4c", 0, 0.7519, 0.25]], "relaxed_in": "r²SCAN", "before_relaxation": {"source": "a calculated one from the Alexandria database", "space_group": "Cmcm", "cell": {"a": 4.159, "b": 14.63, "c": 4.028}, "sites": [["Hf", "4c", 0, 0.0897, 0.25], ["Ga", "4c", 0, 0.4427, 0.25], ["Sn", "4c", 0, 0.7513, 0.25]]}}, "values": {"formation_energy_eV_per_atom": -0.338, "energy_above_hull_meV_per_atom": 72, "cohesive_energy_eV_per_atom": 4.49, "band_gap_eV": 0.0, "states_at_fermi_level_per_eV_per_atom": 0.44, "unenhanced_sommerfeld_coefficient_mJ_per_K2_per_mol_of_atoms": 1.05, "density_g_per_cm3": 10.1, "volume_Å3_per_atom": 20.11, "magnetic_order": "none", "formation_energy_with_spin_orbit_eV_per_atom": -0.337, "band_gap_with_spin_orbit_eV": 0.0, "states_at_fermi_level_with_spin_orbit_per_eV_per_atom": 0.45, "dimensions_of_bonding": 3, "is_polar": false, "nearest_neighbours_Å": {"Ga–Ga": 2.57, "Sn–Sn": 2.87, "Hf–Ga": 2.92}, "neighbours": {"Hf": "6 Ga (4 at 2.92 and 2 at 2.97 Å), 4 Sn (2 at 3.05 and 2 at 3.13 Å) and 2 Hf at 3.35 Å [distorted cuboctahedron]", "Ga": "2 Ga at 2.57 Å (102° apart), 6 Hf (4 at 2.92 and 2 at 2.97 Å) and 4 Sn (2 at 3.50 and 2 at 3.52 Å)", "Sn": "4 Sn at 2.87 Å, 4 Hf (2 at 3.05 and 2 at 3.13 Å) and 4 Ga (2 at 3.50 and 2 at 3.52 Å)"}, "lowest_mixture_of_other_formulas": [{"formula": "Hf2Ga3", "space_group": "Fdd2", "share_of_atoms": 0.513, "formation_energy_eV_per_atom": -0.561, "structure_is_from": "the Materials Project"}, {"formula": "Sn", "share_of_atoms": 0.256}, {"formula": "Hf5GaSn3", "space_group": "P6_3/mcm", "share_of_atoms": 0.231, "formation_energy_eV_per_atom": -0.531, "structure_is_from": "the Materials Project"}], "energy_above_that_mixture_meV_per_atom": 72}, "notes_on_the_results": {"notes": ["No lower state came from starting with parallel spins."]}, "run_times": {"relaxation_and_ground_state": ["The learned potential PET-MAD, first guess at the structure, which DFT may not use (6 atoms): 14 s on 4 vCPUs (AMD EPYC).", "r²SCAN single point, 5 runs (6 atoms): from 8 s (280 k-points, light settings) to 16 s (792 k-points) on 4 vCPUs (AMD EPYC), summing to 62 s.", "r²SCAN relaxation (6 atoms, 320 k-points, 6 steps): 22 s on 4 vCPUs (AMD EPYC).", "r²SCAN relaxation (6 atoms, 792 k-points, 6 steps): 15 s on 16 vCPUs (AMD EPYC).", "r²SCAN single point with band energies (6 atoms, 384 k-points, bands at 302 k-points): 8 s on 16 vCPUs (AMD EPYC).", "r²SCAN single point with density of states (6 atoms, 189 k-points, 1,512-point k-mesh for the density of states): 16 s on 4 vCPUs (AMD EPYC).", "r²SCAN+SOC single point with density of states (6 atoms, 189 k-points, 1,512-point k-mesh for the density of states): 25 s on 16 vCPUs (AMD EPYC).", "Together these used 20 vCPU-minutes."]}}